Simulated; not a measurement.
{"formula": "Ca3Pd4In2", "space_group": "C2/m", "property": "orbital make-up of the electronic states", "method": {"name": "r²SCAN, with Löwdin's projections of the states", "program": "our DFT code", "known_error": "In our tests on 61 crystals, our DFT code and VASP agreed within 0.05 eV on a centre and 1 point on a share nine times in ten, but another choice of orbitals often changes a share by 10 to 60% of itself, and typically moves a centre by 0.1 eV, or by 0.3 for an early metal's d and 0.7 for a metal's p."}, "notes": ["Our DFT code projects the states on free atoms' orbitals, made orthogonal by Löwdin's method, and our own script averages over energy, so counts and shares are approximate.", "A shell's centre is the mean energy of the middle 80% of its filled states, over all its element's atoms, and its marks are the means around their 10% and 90% points. Its count includes its share of the bonds, so a formally empty shell has one too.", "Energies are from the Fermi level, and states are counted down to −12 eV, or −17 for In 5s and In 5p. A shell may have gaps between its marks, so its centre is a mean and needn't be a level. Weight in a distant band can pull a mark far out, and the centre too.", "Densities of states are of both spins, and are converged to about 5%, except beside narrow peaks and in dips. Those at the Fermi level are averaged over about 0.1 eV, so beside a steep edge they take in its tail.", "The rest of the states lies in shells that aren't named, such as most elements' outer s, or in no orbital, as between the atoms. Most metals' empty p shells aren't projected on, so their neighbours' counts and shares take in part of that weight.", "The empty d shell of Ca is projected on for the shares, and not for the counts.", "The d shell of Ca is wide enough to take in part of the neighbours' states, so its weight at the Fermi level can be too high.", "These states are calculated without spin–orbit coupling, which would split In 5p."], "structure": {"cell": {"a": 10.257, "b": 4.514, "c": 8.856, "beta": 96.44}, "sites": [["Ca", "2a", 0, 0, 0], ["Ca", "4i", 0.3734, 0, 0.6113], ["Pd", "4i", 0.0847, 0, 0.6326], ["Pd", "4i", 0.2742, 0, 0.9123], ["In", "4i", 0.3201, 0, 0.2227]], "relaxed_in": "r²SCAN", "starting_structure": "a calculated one from the Alexandria database"}, "values": {"filled_shells": {"Pd 4d": {"electrons_per_atom": 9.5, "centre_eV": -2.94, "lower_mark_eV": -4.0, "upper_mark_eV": -1.9}, "In 5s": {"electrons_per_atom": 1.4, "centre_eV": -5.77, "lower_mark_eV": -7.2, "upper_mark_eV": -1.3}, "In 5p": {"electrons_per_atom": 2.5, "centre_eV": -2.44, "lower_mark_eV": -4.4, "upper_mark_eV": -0.3}}, "states_at_the_fermi_level_per_eV_per_atom": 0.48, "mean_states_per_eV_per_atom_in_ranges_from_the_fermi_level": {"−1.5 to 0 eV": 0.39, "−0.3 to 0 eV": 0.44, "0 to 0.3 eV": 0.51, "0 to 1.5 eV": 0.46}, "shares_at_the_fermi_level_percent": {"In 5p": 39, "Ca 3d": 21, "Pd 4d": 18, "In 5s": 3, "the rest": 19}, "states_at_the_fermi_level_per_eV_per_atom_of_its_element": {"Ca 3d": 0.3, "Pd 4d": 0.19, "In 5s": 0.067, "In 5p": 0.84}}, "ground_state": {"method": "r²SCAN", "program": "our DFT code", "energy_above_hull_meV_per_atom": 38, "magnetic_order": "none"}, "notes_on_the_results": {"notes": ["Within 1.5 eV of the Fermi level the density of states, per eV and atom and averaged over about 0.1 eV, is highest (0.57) at the upper end of that range. Within 1.5 eV of the Fermi level it is lowest (0.31) at −1.20 eV."]}, "run_times": {"this_property": ["Our DFT code, r²SCAN single point with density of states, 2 runs (9 atoms, 324 k-points, 2,048-point k-mesh for the density of states): 46 to 56 s each on 16 vCPUs (AMD EPYC).", "Of these, the runs added for the analysis of the shells (methods run: r²SCAN) used 15 vCPU-minutes.", "Of these, the runs added for the analysis of the Fermi level (methods run: r²SCAN) used 12 vCPU-minutes.", "A calculation may also rest on runs that weren't added for it."]}}